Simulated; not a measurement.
{"formula": "InHS", "space_group": "C2/m", "property": "relaxed structure and formation energy", "method": {"name": "r²SCAN+rVV10", "program": "dft", "known_error": "On layered crystals in our tests, it missed measured formation enthalpies by 0.08 eV per atom and volumes by 1.9% on average. Its competing phases and elements may have used any of our builds. Put on one zero, their energies agreed within 0.13 meV per atom in nine of ten, but about one magnetic run in fifty ended in another state."}, "notes": ["A learned potential took the relaxation's first steps, and DFT finished it. No distortion of lower symmetry was looked for, except any that an order of spins or orbitals brings, so the crystal may be unstable against one.", "The hull is built from a list of measured and predicted phases of these elements, in the same method. Most of those were relaxed by a learned potential and then loosely by DFT, which in a few left the potential's cell as it was.", "The formation energy leaves out zero-point energy, which matters with so much hydrogen.", "The formation energy is relative to fcc In, H₂ molecules and orthorhombic S₈.", "The gap in r²SCAN+rVV10 is typically 20 to 30% too narrow, by our tests."], "structure": {"cell": {"a": 6.697, "b": 3.865, "c": 10.391, "beta": 90.94}, "sites": [["In", "4i", 0.0032, 0, 0.1342], ["H", "4i", 0.0551, 0, 0.5053], ["S", "4i", 0.3271, 0, 0.7528]], "relaxed_in": "r²SCAN+rVV10", "before_relaxation": {"source": "a calculated one from the Open Quantum Materials Database", "space_group": "P-1", "cell": {"a": 3.906, "b": 3.907, "c": 10.64, "alpha": 88.72, "beta": 88.54, "gamma": 60.04}, "sites": [["In", "2i", 0.0059, 0.0036, 0.3683], ["H", "2i", 0.0441, 0.0573, 0.9847], ["S", "2i", 0.3217, 0.3262, 0.7423]]}}, "values": {"formation_energy_eV_per_atom": -0.446, "energy_above_hull_meV_per_atom": 26, "cohesive_energy_eV_per_atom": 3.13, "band_gap_eV": 2.06, "gap_is_direct": true, "least_direct_gap_eV": 2.06, "density_g_per_cm3": 3.65, "volume_Å3_per_atom": 22.41, "magnetic_order": "none", "dimensions_of_bonding": 2, "is_polar": false, "nearest_neighbours_Å": {"H–H": 0.75, "In–S": 2.52}, "neighbours": {"In": "3 S at 2.52 Å and 1 In at 2.79 Å [InS₃, with angles of 100°]", "H": "1 H at 0.75 Å", "S": "3 In at 2.52 Å"}, "lowest_mixture_of_other_formulas": [{"formula": "InS", "space_group": "Pnnm", "share_of_atoms": 0.667, "formation_energy_eV_per_atom": -0.706, "structure_is_from": "the Materials Project"}, {"formula": "H2", "space_group": "I4/mmm", "share_of_atoms": 0.333, "formation_energy_eV_per_atom": -0.004, "structure_is_from": "the Materials Project"}], "energy_above_that_mixture_meV_per_atom": 26}, "notes_on_the_results": {"notes": ["The crystal's relaxation began in space group P-1 with 6 atoms in the primitive cell, and ended within 0.03 Å of the higher symmetry of space group C2/m.", "Through its 3 S, In shares corners with 6 In (In–S–In 100°).", "The strongest bonds, judged by their lengths, form layers and separate H₂ groups, and the shortest contact between those is H–S at 3.13 Å.", "No other structure of this formula was found to lie lower.", "No moments survive from a start with parallel spins.", "The band gap is direct, at Γ. The valence bands are as high at a point near k = (0.02, 0.09, 0), to within 0.01 eV. Here k is in the reciprocal axes of the conventional cell."]}, "run_times": {"relaxation_and_ground_state": ["The learned potential PET-MAD, first guess at the structure, which DFT may not use (6 atoms): 12 s on 4 vCPUs (AMD EPYC).", "r²SCAN+rVV10 single point (6 atoms, 72 k-points, spin-polarised): 15 s on 4 vCPUs (Intel Xeon).", "r²SCAN+rVV10 relaxation, 2 runs (6 atoms): 15 s (72 k-points, 11 steps) and 15 s (300 k-points, 5 steps) on 16 vCPUs (Intel Xeon).", "r²SCAN+rVV10 single point with band energies (6 atoms, 72 k-points, bands at 236 k-points): 11 s on 16 vCPUs (Intel Xeon).", "r²SCAN+rVV10 single point with band energies (6 atoms, 72 k-points, bands at 30 k-points): 9 s on 4 vCPUs (Intel Xeon).", "Together these used 13 vCPU-minutes."]}}